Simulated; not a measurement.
{"formula": "Cs2PbGeCl6", "space_group": "Fm-3m", "property": "electric field gradients and quadrupole couplings", "method": {"name": "r²SCAN+rVV10", "program": "dft", "known_error": "In our tests on 74 crystals, 83 quadrupole couplings of various elements lay typically 10% from the measured ones, and within 25% four times in five, though small ones can be far off."}, "notes": ["The gradients are for atoms at rest. Vzz is the tensor's principal value of largest size. A coupling is the size of eQVzz/h, for the isotope's tabulated quadrupole moment Q (Stone, IAEA, INDC(NDS)-0833, 2021).", "Spin–orbit coupling is left out, which can move the gradients at and beside Pb. In our tests it moved some heavy elements' by next to nothing, and Bi's in Bi₂Se₃ by over half.", "The remaining notes are on the crystal's structure and ground state.", "Without spin–orbit coupling, the gap in r²SCAN+rVV10 of a compound of Pb, Bi or Po can be far wider than the real one, as it is in PbTe and Bi₂Te₃.", "With spin–orbit coupling a gap in r²SCAN+rVV10 is usually too narrow, so it needn't be nearer the real one than the gap without."], "structure": {"cell": {"a": 10.855}, "sites": [["Cs", "8c", 0.25, 0.25, 0.25], ["Pb", "4a", 0, 0, 0], ["Ge", "4b", 0.5, 0.5, 0.5], ["Cl", "24e", 0.2594, 0, 0]], "relaxed_in": "r²SCAN+rVV10", "starting_structure": "a calculated one from the Alexandria database"}, "values": {"sites": {"Cs": {"Vzz_1e21_V_per_m2": 0.0}, "Pb": {"Vzz_1e21_V_per_m2": 0.0}, "Ge": {"Vzz_1e21_V_per_m2": 0.0}, "Cl": {"Vzz_1e21_V_per_m2": 10.4, "asymmetry": 0.0, "Vzz_axis": "along ⟨100⟩ (along its bonds to Ge and Pb)", "isotope": "35Cl", "quadrupole_coupling_size_MHz": 20.6, "highest_NQR_line_MHz": 10.3}}}, "ground_state": {"method": "r²SCAN+rVV10", "program": "dft", "energy_above_hull_meV_per_atom": 23, "magnetic_order": "none"}, "notes_on_the_results": {"notes": ["Among the atoms of Cl, Vzz lies along 3 different directions.", "By Löwdin's projections, Cl's p orbital along the axis of Vzz holds 1.66 electrons, and the two across it 1.89 each on average. These counts move charge from anions to cations, so they compare only between sites with like neighbours, and to about 0.03 electron. In our tests such counts followed large changes of a gradient, but not always those of about 10%."]}, "run_times": {"this_property": ["r²SCAN+rVV10 single point with electric field gradients (10 atoms, 5×5×5 k-mesh): 15 s on 4 vCPUs (Intel Xeon).", "r²SCAN+rVV10 single point (10 atoms, 5×5×5 k-mesh): 11 s on 4 vCPUs (Intel Xeon).", "Together these used 1.7 vCPU-minutes."]}}